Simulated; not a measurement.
{"formula": "GeSi", "space_group": "P-6m2", "property": "Bader charges", "method": {"name": "r²SCAN, with Bader's analysis of the density", "program": "our DFT code", "known_error": "In our tests on over 100 crystals, our DFT code's and VASP's mean charges of an element differed by 0.01 e in the median, and by about 0.3 e at most, in perchlorates, where our DFT code's match a calculation with all the electrons."}, "notes": ["A Bader charge is not an oxidation state: in a salt it's usually smaller, and in an alloy it also counts how the atoms share the space.", "Our own script averages the atoms' charges, and gives any maximum of the density on a bond between two like atoms of a non-metal or metalloid to those atoms."], "caution": "The crystal's structure or ground state is in some doubt; see the notes after the results.", "values": {"mean_charges_e": {"Ge": -0.27, "Si": 0.27}, "mean_basin_volumes_Å3": {"Ge": 23.2, "Si": 19.5}}, "structure": {"cell": {"a": 3.907, "c": 6.454}, "sites": [["Ge", "2g", 0, 0, 0.191], ["Si", "2h", "1/3", "2/3", 0.3166]], "relaxed_in": "r²SCAN", "starting_structure": "a calculated one from the Alexandria database"}, "ground_state": {"method": "r²SCAN", "program": "our DFT code", "energy_above_hull_meV_per_atom": 24, "magnetic_order": "none"}, "notes_on_the_results": {"notes": ["The remaining notes are on the crystal's structure and ground state.", "Another structure of this formula, one from the Materials Project in space group P2_1, lies 16 meV per atom below the crystal.", "At its size, the gap in r²SCAN is typically 20 to 40% too narrow, by our tests, and can be under half the real one."]}, "run_times": {"this_property": ["Our DFT code, r²SCAN single point with Bader charges (4 atoms, 600 k-points): 5 s on 4 vCPUs (AMD EPYC)."]}}